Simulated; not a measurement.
{"formula": "SnS", "space_group": "Fm-3m", "property": "lattice thermal conductivity", "of": {"temperature_K": 300}, "method": {"name": "the phonons' Boltzmann equation by relaxation times, with three-phonon and isotope scattering but none by electrons, and wave-like tunnelling between branches, on forces from r²SCAN", "program": "The DFT code and phono3py 4.13, with our own scripts for the force constants", "known_error": "In our tests near 300 K, some in PBEsol, crystals that were too anharmonic for this method or had imaginary modes came out at 0.3 to 4 times the measured value."}, "notes": ["In r²SCAN the crystal has no gap, or one of under 0.1 eV. Heat that electrons carry, which is most of a good metal's, is left out, and so is their scattering of phonons. In our test, InAs, InSb and black phosphorus, whose calculated gaps are under 0.1 eV, came within 13% of their measured conductivities. Cu, TiC and θ-TaN came within 15% of the lattice's part in published calculations that have that scattering, but W was 4 times as high. Al was about 2 to 3.5 times as high as published even without it. TiN, HfN, TaC and NbC, which were checked for their high values, were 4 to 9 times as high as published lattice parts.", "The supercells' electrons are smeared by 0.2 eV, which weakens any anomaly that comes from the Fermi surface.", "The values leave out spin–orbit coupling.", "The remaining notes are on the crystal's structure and ground state.", "The ground state's two gaps alone don't show whether spin–orbit coupling has inverted the bands."], "caution": "Some of these results are doubtful; see the notes after them.", "values": {"conductivity_W_per_m_K": null}, "structure": {"cell": {"a": 5.811}, "sites": [["Sn", "4a", 0, 0, 0], ["S", "4b", 0.5, 0.5, 0.5]], "relaxed_in": "r²SCAN", "starting_structure": "a calculated one from the Materials Project"}, "ground_state": {"method": "r²SCAN", "program": "dft", "energy_above_hull_meV_per_atom": 96, "magnetic_order": "none"}, "notes_on_the_results": {"notes": ["The conductivity isn't settled, since the fitted force constants give imaginary phonons, among them one of 99i cm⁻¹ at X (in the Brillouin zone of Fm-3m), moving the atoms mostly along the wavevector, with 72% of its kinetic energy on S and 28% on Sn. That may be the fit's error or a real instability.", "With the imaginary modes simply left out, phono3py gives 2.0 W/(m K) at 300 K, as a mean over directions. That is by relaxation times and tunnelling, and without four-phonon scattering. It may be far off, and counts as no value. In our test in DFT, five real crystals with modes of up to 110i cm⁻¹ came out at 0.3 to 1.9 times their measured conductivities.", "Its harmonic spectrum, by frozen waves, leaves it unsettled whether any mode is imaginary. The lowest came out at 109i cm⁻¹ at X. This metal's bands cross so steeply that the k-mesh of its ground state shows a gap. In our test on such a metal, KMo₃Se₃, a strongly imaginary mode vanished with three times the k-points along its chains.", "The remaining notes are on the crystal's structure and ground state.", "The crystal lies 96 meV per atom above another structure of this formula, a measured one (COD 8104281) in space group Pnma.", "The ground state's bands, in r²SCAN, touch or overlap only slightly, and that functional can close a real gap."]}, "run_times": {"this_property": ["Drawing of randomly displaced supercells: 1 s on 4 vCPUs (Intel Xeon).", "r²SCAN single point, 74 runs: from 8 s (18 atoms, 45 k-points) to 58 s (30 atoms, 4×4×4 k-mesh) on 16 vCPUs, summing to 22 min.", "r²SCAN single point, 2 runs (16 atoms, 45 k-points): 22 to 25 s each on 4 vCPUs (AMD EPYC).", "phono3py, harmonic phonons, after a fit of force constants to given forces (2 atoms, 9,261 q-points): 4 s on 16 vCPUs (AMD EPYC).", "phono3py, phonon Boltzmann transport by relaxation times with three-phonon scattering, after a fit of force constants to given forces (2 atoms, 9,261 q-points): 60 s on 16 vCPUs (AMD EPYC).", "Together these used 6.1 vCPU-hours."]}}